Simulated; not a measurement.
{"formula": "Rh3H8", "space_group": "Pm-3m", "property": "Bader charges", "method": {"name": "r²SCAN, with Bader's analysis of the density", "program": "our DFT code", "known_error": "In our tests on over 100 crystals, our DFT code's and VASP's mean charges of an element differed by 0.01 e in the median, and by about 0.3 e at most, in perchlorates, where our DFT code's match a calculation with all the electrons."}, "notes": ["A Bader charge is not an oxidation state: in a salt it's usually smaller, and in an alloy it also counts how the atoms share the space.", "Our own script averages the atoms' charges, and gives any maximum of the density on a bond between two like atoms of a non-metal or metalloid to those atoms.", "Electrons between the atoms, as in an electride, count as an atom's unless the density has a maximum there."], "caution": "The crystal's structure or ground state is in some doubt; see the notes after the results.", "values": {"mean_charges_e": {"Rh": 0.33, "H": -0.12}, "mean_basin_volumes_Å3": {"Rh": 14.3, "H": 3.9}}, "structure": {"cell": {"a": 4.198}, "sites": [["Rh", "3c", 0, 0.5, 0.5], ["H", "8g", 0.2514, 0.2514, 0.2514]], "relaxed_in": "r²SCAN", "starting_structure": "a calculated one, made by putting other elements into a structure from the Materials Project or the Crystallography Open Database and relaxing it with the learned potential PET-OMat"}, "ground_state": {"method": "r²SCAN", "program": "our DFT code", "energy_above_hull_meV_per_atom": 8, "magnetic_order": "none"}, "notes_on_the_results": {"notes": ["The remaining notes are on the crystal's structure and ground state.", "The crystal lies 8 meV per atom above another structure of this formula, one from our own calculations in space group I4/mmm."]}, "run_times": {"this_property": ["Our DFT code, r²SCAN single point with Bader charges (11 atoms, 1,372 k-points): 14 s on 4 vCPUs (Intel Xeon)."]}}